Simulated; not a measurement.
{"formula": "ZrPdSn", "space_group": "F-43m", "property": "Mössbauer parameters", "of": {"nucleus": "119Sn"}, "method": {"name": "r²SCAN", "program": "dft", "known_error": "In our tests its isomer shifts missed 27 measured ones by 0.12 mm/s on average, and its splittings were typically a quarter off, and too large for tin(II)."}, "notes": ["The parameters are for atoms at rest. Velocities are for the γ ray of 23.87 keV.", "The isomer shift is against CaSnO₃ or SnO₂, from the density at the nucleus by a straight line that is fitted to the measured shifts of 27 sites. How well it ranks similar crystals hasn't been tested.", "The values leave out spin–orbit coupling.", "The remaining notes are on the crystal's structure and ground state.", "In an intermetallic compound, boride, carbide or silicide of a transition metal, the gap in r²SCAN can be too wide as well as too narrow."], "caution": "The crystal's structure or ground state is in some doubt; see the notes after the results.", "structure": {"cell": {"a": 6.357}, "sites": [["Zr", "4a", 0, 0, 0], ["Pd", "4c", 0.25, 0.25, 0.25], ["Sn", "4b", 0.5, 0.5, 0.5]], "relaxed_in": "r²SCAN", "starting_structure": "a calculated one from the Materials Project"}, "values": {"sites": {"Sn": {"isomer_shift_mm_per_s": 1.55, "quadrupole_splitting_mm_per_s": 0}}}, "ground_state": {"method": "r²SCAN", "program": "dft", "energy_above_hull_meV_per_atom": 0, "magnetic_order": "none"}, "notes_on_the_results": {"notes": ["By Löwdin's projections, Sn's valence shell holds 1.38 s and 3.20 p electrons. These counts move charge from anions to cations, so they compare only between sites with like neighbours, and to about 0.03 electron. In a few test crystals an s electron was worth about +3.6 mm/s of shift, and a p electron −0.4.", "The remaining notes are on the crystal's structure and ground state.", "Learned potentials relaxed some other structures of this formula and put them higher, and DFT didn't calculate them, so one may still be lower."]}, "run_times": {"this_property": ["r²SCAN single point with electric field gradients (3 atoms, 9×9×9 k-mesh): 4 s on 4 vCPUs (AMD EPYC).", "r²SCAN single point (3 atoms, 9×9×9 k-mesh): 4 s on 4 vCPUs (AMD EPYC).", "Together these used 32 vCPU-seconds."]}}